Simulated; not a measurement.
{"formula": "CaAgGaF6", "space_group": "P-31c", "property": "Seebeck coefficient against doping and temperature", "of": {"carriers": "electrons"}, "method": {"name": "Boltzmann equation at a constant relaxation time, on r²SCAN's bands with spin–orbit coupling", "program": "The DFT code and BoltzTraP2 26.3.1", "known_error": "In our only tests with gaps over 1 eV in r²SCAN, on three oxides and TiCoSb, whose gaps reach 2.2 eV, it fell short of all 14 measured coefficients, typically by a third. Our checks add no k-points between the lines that a note describes, so a value can occasionally be off by several times what they show, above all where many bands cross near an edge, as in a supercell."}, "notes": ["Each mass is that of one parabolic band with as many electrons and the same conductivity or Seebeck coefficient.", "The values without an axis are for grains of all orientations side by side.", "While one sign of carrier conducts, the coefficient depends on how the relaxation time changes with energy, and not on its length. The second set of values has scattering in proportion to the density of states, which in doped crystals missed measurements by more, nearly always falling short, and sometimes had the wrong sign.", "The highest power factor is sought among the dopings of 10¹⁷ to 10²¹ per cm³ that give the coefficient the carriers' own sign, and leave the Fermi level within 0.5 eV of the gap.", "Doping only moves the Fermi level in the static crystal's bands, which is crude at 10²¹ per cm³. Phonon drag and polarons are left out, and whether the crystal can be so doped or so heated isn't calculated.", "The remaining notes are on the crystal's structure and ground state.", "r²SCAN puts Cu's and Ag's filled d levels too high, so such a compound's gap is typically 1 to 2 eV too narrow, and can close."], "structure": {"cell": {"a": 5.67, "c": 9.343}, "sites": [["Ag", "2b", 0, 0, 0], ["Ca", "2c", "1/3", "2/3", 0.25], ["Ga", "2d", "2/3", "1/3", 0.25], ["F", "12i", 0.048, 0.3937, 0.6379]], "relaxed_in": "r²SCAN", "starting_structure": "a calculated one from the Alexandria database"}, "values": {"net_doping_per_cm3": [1e+18, 1e+19, 1e+20, 1e+21], "seebeck_coefficient_microvolt_per_K": {"300 K": [-417, -225, -75, null], "600 K": [-507, -311, -134, null], "900 K": [-560, -363, -177, null]}, "seebeck_coefficient_with_scattering_by_density_of_states_microvolt_per_K": {"300 K": [-373, -185, null, null], "600 K": [-461, -267, null, null], "900 K": [-513, -316, -136, null]}, "seebeck_coefficient_by_axis_microvolt_per_K": {"a": {"300 K": [-417, -225, -75, null], "600 K": [-507, -311, -134, null], "900 K": [-560, -363, -177, null]}, "c": {"300 K": [-417, null, null, null], "600 K": [null, null, -134, null], "900 K": [-561, -364, -178, null]}}, "conductivity_over_relaxation_time_1e18_per_ohm_m_s": {"300 K": [0.05, 0.5, 4.9, null], "600 K": [0.049, 0.49, 4.8, null], "900 K": [0.049, 0.48, 4.8, null]}, "conductivity_over_relaxation_time_by_axis_1e18_per_ohm_m_s": {"a": {"300 K": [0.051, 0.51, 4.9, null], "600 K": [0.05, 0.5, 4.9, null], "900 K": [0.049, 0.49, 4.8, null]}, "c": {"300 K": [0.05, null, 4.8, null], "600 K": [null, null, 4.8, null], "900 K": [0.048, 0.48, 4.7, null]}}, "fermi_level_above_the_conduction_band_bottom_eV": {"300 K": [-0.06, 0.01, 0.14, null], "600 K": [-0.17, -0.05, 0.12, null], "900 K": [-0.31, -0.13, 0.09, null]}, "conductivity_mass_in_electron_masses": {"300 K": [0.56, 0.56, 0.57, null], "600 K": [0.57, 0.57, 0.58, null], "900 K": [0.58, 0.58, 0.59, null]}, "seebeck_mass_in_electron_masses": {"300 K": [0.55, 0.55, 0.56, null], "600 K": [0.56, 0.56, 0.56, null], "900 K": [0.56, 0.56, 0.56, null]}, "highest_power_factor_over_relaxation_time_1e10_W_per_m_K2_s": {"300 K": 3.1, "600 K": 8.7, "900 K": null}, "doping_at_that_power_factor_per_cm3": {"300 K": 4e+19, "600 K": 1e+20, "900 K": null}, "seebeck_coefficient_at_that_power_factor_microvolt_per_K": {"300 K": -133, "600 K": -131, "900 K": null}, "gap_of_these_bands_eV": 2.96}, "ground_state": {"method": "r²SCAN", "program": "dft", "energy_above_hull_meV_per_atom": 54, "magnetic_order": "none"}, "notes_on_the_results": {"notes": ["The bands have a gap of 2.96 eV, against a gap of 3.05 eV without spin–orbit coupling.", "Within 0.3 eV of their bottom, the conduction bands have minima at Γ (one valley).", "The sums count the calculated bands' states within 1.2 eV of the band edges, with BoltzTraP2's limit on the Fermi function's argument (fd._FD_XMAX) set to 60. For the second set, our script finds the mean squared velocity at each energy in bins of 0.005 meV, on up to eight randomly shifted k-meshes.", "BoltzTraP2 interpolated the bands from 150 k-points that symmetry leaves distinct, and misses further points near the edges by about 1 meV. The crystal's lattice planes lie up to 9.3 Å apart, so each k-point near a band edge was put on a line of 16 across the zone, at right angles to those planes. As a check, the sums were repeated with lines of half as many, and with a Fourier series that is smoother from one line to the next, each time with other random shifts. That changes the given tables of Seebeck coefficients and conductivities by 5% or less, with a coefficient's size taken as at least 86 μV/K and at most 500. Any that it changes by over 5%, or doesn't give, is null, as is an axis's coefficient wherever its conductivity is. So is any mass or power factor that rests on one, or itself changes by over 10%, or whose best doping isn't settled.", "A Seebeck coefficient is also null where the Fermi level would lie over 0.5 eV beyond the gap, which wasn't calculated."]}, "run_times": {"this_property": ["r²SCAN+SOC single point with band energies, 2 runs (18 atoms, 48 k-points): 21 s (bands at 28 k-points) and 29 s (bands at 48 k-points) on 16 vCPUs (Intel Xeon).", "r²SCAN+SOC single point with band energies (18 atoms, 48 k-points, bands at 112 k-points): 41 s on 16 vCPUs (Intel Xeon).", "BoltzTraP2, band interpolation and Boltzmann transport, 3 runs (18 atoms, 12 bands): from 12 s to 17 s (both of those: 150 irreducible k-points) on 4 vCPUs (AMD EPYC), summing to 44 s.", "BoltzTraP2, band interpolation and search for valleys (18 atoms, 12 bands, 44 irreducible k-points): 2 s on 4 vCPUs (Intel Xeon).", "Together these used 27 vCPU-minutes."]}}